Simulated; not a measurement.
{"formula": "Ag5PTe4Br2", "space_group": "Amm2", "property": "Bader charges", "method": {"name": "r²SCAN+rVV10, with Bader's analysis of the density", "program": "our DFT code", "known_error": "In our tests on over 100 crystals, our DFT code's and VASP's mean charges of an element differed by 0.01 e in the median, and by about 0.3 e at most, in perchlorates, where our DFT code's match a calculation with all the electrons."}, "notes": ["A Bader charge is not an oxidation state: in a salt it's usually smaller, and in an alloy it also counts how the atoms share the space.", "Our own script averages the atoms' charges, and gives any maximum of the density on a bond between two like atoms of a non-metal or metalloid to those atoms.", "The values leave out spin–orbit coupling.", "The remaining notes are on the crystal's structure and ground state.", "r²SCAN+rVV10 puts Cu's and Ag's filled d levels too high, so such a compound's gap is typically 0.6 to 1.1 eV too narrow, and can close."], "structure": {"cell": {"a": 8.205, "b": 12.367, "c": 6.443}, "sites": [["Ag", "2a", 0, 0, 0], ["Ag", "8f", 0.2644, 0.2036, 0.4693], ["P", "2b", 0.5, 0, 0.08], ["Te", "4c", 0.2475, 0, 0.2883], ["Te", "4e", 0.5, 0.1567, 0.8334], ["Br", "4d", 0, 0.1717, 0.7319]], "relaxed_in": "r²SCAN+rVV10", "starting_structure": "a calculated one from the Open Quantum Materials Database"}, "values": {"mean_charges_e": {"Ag": 0.28, "P": -0.22, "Te": -0.03, "Br": -0.54}, "mean_basin_volumes_Å3": {"Ag": 22.1, "P": 20.4, "Te": 33.6, "Br": 30.8}}, "ground_state": {"method": "r²SCAN+rVV10", "program": "our DFT code", "energy_above_hull_meV_per_atom": 45, "magnetic_order": "none"}, "run_times": {"this_property": ["Our DFT code, r²SCAN+rVV10 single point with Bader charges (12 atoms, 144 k-points): 86 s on 4 vCPUs (Intel Xeon)."]}}